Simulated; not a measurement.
{"formula": "Ti3InN", "space_group": "Cmcm", "property": "Raman spectrum", "method": {"name": "harmonic modes at Γ, from force constants by perturbation theory in r²SCAN", "program": "The DFT code, with our own scripts for the modes and their symmetries", "known_error": "In our tests on 8 metals, half of 23 measured Raman lines were met within 2.1%, but three were 13 to 15% off."}, "notes": ["The lines' areas aren't calculated.", "The k-points can move a metal's low modes far: in our tests a denser mesh raised one by half in one metal, and made a large imaginary one real in another."], "caution": "Some of these results are doubtful; see the notes after them.", "values": {"lines_allowed_by_symmetry": 12, "strongest_line_cm-1": null, "strongest_line_percent_of_area": null, "strongest_line_efficiency_1e-9_per_cm_per_sr": null, "total_efficiency_1e-9_per_cm_per_sr": null, "lines": [{"frequency_cm-1": 94, "symmetry": "B1g", "kinetic_energy_and_motion": "In 95%"}, {"frequency_cm-1": 118, "symmetry": "Ag", "kinetic_energy_and_motion": "In 82%, Ti 18%"}, {"frequency_cm-1": 144, "symmetry": "B3g", "kinetic_energy_and_motion": "In 90%"}, {"frequency_cm-1": 155, "symmetry": "Ag", "kinetic_energy_and_motion": "Ti 98%"}, {"frequency_cm-1": 205, "symmetry": "B3g", "kinetic_energy_and_motion": "Ti 94%"}, {"frequency_cm-1": 214, "symmetry": "B1g", "kinetic_energy_and_motion": "Ti 96%"}, {"frequency_cm-1": 231, "symmetry": "B2g", "kinetic_energy_and_motion": "Ti 100%"}, {"frequency_cm-1": 236, "symmetry": "B1g", "kinetic_energy_and_motion": "Ti 99%"}, {"frequency_cm-1": 253, "symmetry": "B3g", "kinetic_energy_and_motion": "Ti 99%"}, {"frequency_cm-1": 267, "symmetry": "Ag", "kinetic_energy_and_motion": "Ti 85%, In 15%"}, {"frequency_cm-1": 333, "symmetry": "Ag", "kinetic_energy_and_motion": "Ti 99%"}, {"frequency_cm-1": 348, "symmetry": "B3g", "kinetic_energy_and_motion": "Ti 98%"}], "optical_modes_by_where_symmetry_allows_them": {"Raman": "4Ag + 3B1g + B2g + 4B3g", "infrared": "5B1u + 5B2u + 3B3u", "neither Raman nor infrared": "2Au"}}, "structure": {"cell": {"a": 3.098, "b": 11.34, "c": 8.536}, "sites": [["Ti", "4c", 0, 0.0271, 0.25], ["Ti", "8f", 0, 0.3843, 0.0333], ["In", "4c", 0, 0.7453, 0.25], ["N", "4a", 0, 0, 0]], "relaxed_in": "r²SCAN", "starting_structure": "a calculated one from the Open Quantum Materials Database"}, "ground_state": {"method": "r²SCAN", "program": "dft", "energy_above_hull_meV_per_atom": 0, "magnetic_order": "none"}, "notes_on_the_results": {"notes": ["In r²SCAN the crystal has no gap, so any laser would be in resonance.", "A separate calculation of its harmonic spectrum, by frozen waves, found no imaginary mode at its own wavevectors."]}, "run_times": {"this_property": ["r²SCAN DFPT Γ-point phonons with their ground state (10 atoms, 648 k-points): 31 min on 16 vCPUs (Intel Xeon)."]}}